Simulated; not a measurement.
{"subject": "A step of wet etching: the Si–Si bond of Si(OH)₃–SiH₂OH, attacked in water by OH⁻, with 3 further water molecules", "context": "The cluster is a free molecule that stands for one site of silicon, with no lattice to hold it. The etchant is met in TMAH, KOH and ammonia baths. Clusters and etchants are crossed systematically, so this needn't be a workable etch, and one step's rate isn't a film's etch rate.", "cluster_smiles": "O[Si:1](O)(O)[SiH2:2]O", "etchant_smiles": "[OH-:3]", "numbered_atoms": "1 is the centre, 2 leaves it, and 3 or an atom like it attacks. Protons on N, O, S and halogens are free to move, so the names are of the starting forms.", "total_charge": -1, "method": {"search": "A learned potential (OrbMol-v2), with a correction for the solvent that we fitted to DFT, searched at random for the complexes, intermediates and saddles, with protons passing directly or by way of the other molecules. It kept only paths on which the named etchant breaks the named bond, though a water may bind the centre too, and which leave the cluster's other bonds whole. So an attack by another of the molecules, on another bond or on a capping group may be faster. Most of that search ran on a quicker network that we taught to copy the potential, which then refined the lowest. All structures are closed shells, so no path by way of radicals, or of the solid's own electrons and holes, was searched.", "structures_and_vibrations": "B3LYP-D4 in PySCF, in a C-PCM continuum of water with SMD's radii (but at least 2 Å for metals), then converged the lowest candidates, followed each saddle downhill to both its ends by relaxations in short steps, and gave the vibrations, by differences of its forces. Its basis is def2-SVP on H to F, and def2-TZVP on heavier atoms without the main groups' f functions, with diffuse functions on N, chalcogens and halogens. Every structure, vibration and energy here is from DFT or beyond. ", "energies": "Final energies are single points by PySCF, in the def2-TZVPD basis with density fitting, in SMD's continuum of water at 25 °C, with SMD18's radii for Br and I and at least 2 Å for each metal. Elements past Kr have def2's scalar-relativistic core potentials, and there is no other relativity, no spin–orbit coupling and no counterpoise correction. The second continuum is C-PCM, with 1.2 times the van der Waals radii (1.32 Å for H, and at least 2.4 Å for metals) and no surface tensions. The values in a vacuum are on the same structures. There most ions with two or more negative charges don't bind their last electrons, which only the basis holds in. CCSD(T) is a composite estimate of its basis limit in a vacuum, with ωB97M-V's solvation energy added: Hartree–Fock in quadruple zeta, MP2's correlation extrapolated from triple and quadruple zeta (both by PySCF), and Psi4's DLPNO-CCSD(T) less its local MP2 in triple zeta, with its normal cut-offs, but for a tight one on pairs and looser ones on triples. The bases are jun-cc-pV(n+d)Z for H, B to F and Al to Cl, cc-pwCVnZ for the d block, and aug-cc-pwCVnZ less its highest diffuse shell for the heavier p block, with core potentials from Cu on. The d block's outer cores and the heavier p block's d shells are correlated, and other cores are frozen. On 14 small reactions of ours, the local approximation was 0.014 eV (0.6% of their mean size) from canonical CCSD(T) on average, and at most 0.04 eV (3%), and bound every complex a little too weakly.", "charges_and_bond_orders": "Charges, Wiberg's bond orders (both in intrinsic atomic orbitals) and frontier levels are ωB97M-V's in SMD. Atoms are numbered by their lines in that point's own structure, and angles are in degrees.", "free_energies": "A free energy adds to each method's energy the zero-point and thermal terms of a rigid rotor and harmonic oscillator, with Grimme's free-rotor entropy for soft modes, at 1 mol/L. Each state is the lowest arrangement that was found for it, with no symmetry number or entropy of conformers, so values are for one bond. Changes of conformer and of hydrogen bonds, the moves of protons away from an intermediate's centre or within the reactants' and products' complexes, and a metal's uptake of water are all taken to be fast.", "barriers_and_rates": "The barrier is the largest rise in free energy along the path, from the separate reactants, their complex, or any intermediate that is reached before that rise's top. B3LYP-D4, with estimated thermal terms, judges which minima off the path are so reached. But where such a minimum seemed deep enough to raise the barrier, and its way in lay within about 30 kJ/mol of that top, ωB97M-V at 25 °C settles it for all methods. Every method's barrier is along the path that is lowest by ωB97M-V, which needn't be its own lowest. Rates are Eyring's, with no tunnelling or recrossing. The continuum is that of pure water at 25 °C at every temperature, which is a rough stand-in for a hot or concentrated bath, and its own entropy is counted in the energy. Bringing molecules together costs a gas's entropy here, so a barrier from the separate reactants probably grows too fast with temperature, by roughly 15 kJ/mol in 100 K, and these rates give no reliable activation energy."}, "known_errors": "These calculations missed their check against measurements, in every method. On 31 measured rates of molecules in water, ωB97M-V's barriers are 13 kJ/mol (17%) off on average, which is over a hundredfold in rate. It orders 49 of 53 clearly different pairs of molecules' rates rightly, but its differences are about as far off as the measured ones are large. Against 19 etch rates of Si, Ge and their compounds, each taken as one site's barrier, it's 27 kJ/mol (30%) off, and orders only 16 of 21 clear pairs rightly, so it doesn't predict selectivities. Its 22 activation energies are 30 kJ/mol (51%) too low on average. No molecule tested an oxidation, fluoride's attack on Si, or any bond of Si or Ge but Si–O, and nothing tested HfO₂, ZrO₂, a low-k film or any III–V compound but AlN. For Si–Si and Si–H bonds, ωB97M-V's barriers are 4 kJ/mol (5%) off on average against five etch rates of silicon, in baths with no oxidant. Water's own path also runs in such a bath, so a barrier above water's doesn't mean that this etchant slows the step. In our own tests, three new searches in place of the one, with an earlier and less thorough way of following them up, moved 102 barriers by 4 kJ/mol (6%) on average, 13 of them by over 10, and by at most 26. Converging and vibrating the structures again in a triple-zeta basis on every atom moved 21 smaller cases' barriers by 1.2 kJ/mol (1.4%) on average, and by at most 4. The forces leave out the grid's response. Adding it, on a finer grid, moved 34 structures' free energies by 0.3 kJ/mol on average (0.4% of a typical barrier), and by at most 3.", "separate_reactants": {"about": "The zero of every level is the cluster alone at 1 mol/L, and the etchant together with its waters at 1 mol/L, each in the continuum.", "cluster": {"centre": "Si3", "centre's_charge": 1.54, "centre's_neighbours": [{"atoms": "Si3–Si2", "group": "SiH₂(O), which leaves", "length_ang": 2.342, "bond_order": 0.88, "charge": 0.78}, {"atoms": "Si3–O4", "group": "OH", "length_ang": 1.648, "bond_order": 0.74, "charge": -0.91, "hydrogen_bonds_accepted": 0, "angle_from_the_leaving_atom": 114}, {"atoms": "Si3–O5", "group": "OH", "length_ang": 1.648, "bond_order": 0.74, "charge": -0.91, "hydrogen_bonds_accepted": 0, "angle_from_the_leaving_atom": 113}, {"atoms": "Si3–O6", "group": "OH", "length_ang": 1.647, "bond_order": 0.77, "charge": -0.91, "hydrogen_bonds_accepted": 0, "angle_from_the_leaving_atom": 105}], "highest_filled_eV": -10.023, "lowest_empty_eV": 0.666}, "etchant_with_its_waters": {"molecules": "OH⁻ + 3 H₂O", "highest_filled_eV": -9.85}}, "mechanism": "associative: the centre takes a new group, and the bond breaks afterwards", "lowest_path_found": [{"point": "the reactants' complex", "molecules": "Si₂H₅O₄⁻ + 4 H₂O", "free_energy_at_25_C_kJ_per_mol": {"ωB97M-V": -16.7, "PBE0-D3(BJ)": -21.1, "r²SCAN-D4": -26.5, "LC-ωPBE-D3(BJ)": -10.3, "CCSD(T)": -15.8, "ωB97M-V in C-PCM": -21.6}, "energy_without_thermal_terms_by_ωB97M-V_kJ_per_mol": -99.9, "centre": "Si2", "centre's_charge": 1.5, "centre's_neighbours": [{"atoms": "Si2–Si5", "group": "SiH₂(O), which leaves", "length_ang": 2.358, "bond_order": 0.83, "charge": 0.69}, {"atoms": "Si2–O1", "group": "OH", "length_ang": 1.663, "bond_order": 0.71, "charge": -0.95, "hydrogen_bonds_accepted": 0, "angle_from_the_leaving_atom": 109}, {"atoms": "Si2–O3", "group": "OH", "length_ang": 1.675, "bond_order": 0.68, "charge": -0.93, "hydrogen_bonds_accepted": 0, "angle_from_the_leaving_atom": 108}, {"atoms": "Si2–O4", "group": "O", "length_ang": 1.597, "bond_order": 0.94, "charge": -1.09, "hydrogen_bonds_accepted": 2, "angle_from_the_leaving_atom": 111}]}, {"point": "saddle 1", "what": "Between the two ends of its descents, Si2–O7 forms.", "unstable_mode_per_cm": "155i", "that_mode_mostly_changes": ["Si2–O7"], "free_energy_at_25_C_kJ_per_mol": {"ωB97M-V": 28.5, "PBE0-D3(BJ)": 31.9, "r²SCAN-D4": 23.5, "LC-ωPBE-D3(BJ)": 37.0, "CCSD(T)": 33.9, "ωB97M-V in C-PCM": 20.9}, "energy_without_thermal_terms_by_ωB97M-V_kJ_per_mol": -54.6, "centre": "Si2", "centre's_charge": 1.47, "centre's_neighbours": [{"atoms": "Si2–Si5", "group": "SiH₂(O), which leaves", "length_ang": 2.335, "bond_order": 0.86, "charge": 0.77}, {"atoms": "Si2–O1", "group": "OH", "length_ang": 1.67, "bond_order": 0.71, "charge": -0.92, "hydrogen_bonds_accepted": 0, "angle_from_the_leaving_atom": 121}, {"atoms": "Si2–O3", "group": "OH", "length_ang": 1.692, "bond_order": 0.67, "charge": -0.94, "hydrogen_bonds_accepted": 0, "angle_from_the_leaving_atom": 99}, {"atoms": "Si2–O4", "group": "OH", "length_ang": 1.671, "bond_order": 0.7, "charge": -0.91, "hydrogen_bonds_accepted": 1, "angle_from_the_leaving_atom": 117}, {"atoms": "Si2–O7", "group": "OH", "length_ang": 2.368, "bond_order": 0.2, "charge": -0.91, "hydrogen_bonds_accepted": 2, "angle_from_the_leaving_atom": 77}]}, {"point": "intermediate 1", "what": "an adduct", "molecules": "Si₂H₇O₅⁻ + 3 H₂O", "free_energy_at_25_C_kJ_per_mol": {"ωB97M-V": 3.7, "PBE0-D3(BJ)": 9.4, "r²SCAN-D4": 3.5, "LC-ωPBE-D3(BJ)": 12.3, "CCSD(T)": 6.2, "ωB97M-V in C-PCM": 1.4}, "energy_without_thermal_terms_by_ωB97M-V_kJ_per_mol": -83.2, "centre": "Si2", "centre's_charge": 1.51, "centre's_neighbours": [{"atoms": "Si2–Si5", "group": "SiH₂(O), which leaves", "length_ang": 2.353, "bond_order": 0.83, "charge": 0.67}, {"atoms": "Si2–O1", "group": "OH", "length_ang": 1.697, "bond_order": 0.68, "charge": -0.93, "hydrogen_bonds_accepted": 0, "angle_from_the_leaving_atom": 121}, {"atoms": "Si2–O3", "group": "OH", "length_ang": 1.7, "bond_order": 0.67, "charge": -0.93, "hydrogen_bonds_accepted": 0, "angle_from_the_leaving_atom": 120}, {"atoms": "Si2–O4", "group": "OH", "length_ang": 1.79, "bond_order": 0.52, "charge": -0.97, "hydrogen_bonds_accepted": 0, "angle_from_the_leaving_atom": 86}, {"atoms": "Si2–O7", "group": "OH", "length_ang": 1.822, "bond_order": 0.5, "charge": -0.87, "hydrogen_bonds_accepted": 2, "angle_from_the_leaving_atom": 93}]}, {"point": "saddle 2", "what": "Between the two ends of its descents, Si2–Si5 breaks.", "unstable_mode_per_cm": "188i", "that_mode_mostly_changes": ["Si2–Si5"], "free_energy_at_25_C_kJ_per_mol": {"ωB97M-V": 22.7, "PBE0-D3(BJ)": 32.1, "r²SCAN-D4": 28.8, "LC-ωPBE-D3(BJ)": 44.2, "CCSD(T)": 31.5, "ωB97M-V in C-PCM": 15.1}, "energy_without_thermal_terms_by_ωB97M-V_kJ_per_mol": -62.3, "centre": "Si2", "centre's_charge": 1.76, "centre's_neighbours": [{"atoms": "Si2–Si5", "group": "SiH₂(O), which leaves", "length_ang": 2.92, "bond_order": 0.4, "charge": 0.3}, {"atoms": "Si2–O1", "group": "OH", "length_ang": 1.666, "bond_order": 0.72, "charge": -0.91, "hydrogen_bonds_accepted": 0, "angle_from_the_leaving_atom": 88}, {"atoms": "Si2–O3", "group": "OH", "length_ang": 1.701, "bond_order": 0.62, "charge": -0.9, "hydrogen_bonds_accepted": 1, "angle_from_the_leaving_atom": 173}, {"atoms": "Si2–O4", "group": "OH", "length_ang": 1.681, "bond_order": 0.67, "charge": -0.89, "hydrogen_bonds_accepted": 1, "angle_from_the_leaving_atom": 86}, {"atoms": "Si2–O9", "group": "OH", "length_ang": 1.656, "bond_order": 0.74, "charge": -0.92, "hydrogen_bonds_accepted": 0, "angle_from_the_leaving_atom": 80}]}, {"point": "intermediate 2", "what": "an intermediate with the bond broken and a new group on the centre", "molecules": "SiH₄O₄ + SiH₃O⁻ + 3 H₂O", "free_energy_at_25_C_kJ_per_mol": {"ωB97M-V": -16.9, "PBE0-D3(BJ)": -8.6, "r²SCAN-D4": -14.5, "LC-ωPBE-D3(BJ)": 8.9, "CCSD(T)": -7.1, "ωB97M-V in C-PCM": -27.4}, "energy_without_thermal_terms_by_ωB97M-V_kJ_per_mol": -96.9, "centre": "Si2", "centre's_charge": 1.93, "centre's_neighbours": [{"atoms": "Si2–Si5", "group": "SiH₂(O), which leaves", "length_ang": 4.557, "bond_order": 0, "charge": 0.17}, {"atoms": "Si2–O1", "group": "OH", "length_ang": 1.629, "bond_order": 0.77, "charge": -0.95, "hydrogen_bonds_accepted": 0, "angle_from_the_leaving_atom": 50}, {"atoms": "Si2–O3", "group": "OH", "length_ang": 1.636, "bond_order": 0.75, "charge": -0.95, "hydrogen_bonds_accepted": 0, "angle_from_the_leaving_atom": 103}, {"atoms": "Si2–O4", "group": "OH", "length_ang": 1.64, "bond_order": 0.74, "charge": -0.92, "hydrogen_bonds_accepted": 0, "angle_from_the_leaving_atom": 146}, {"atoms": "Si2–O10", "group": "OH", "length_ang": 1.642, "bond_order": 0.73, "charge": -0.92, "hydrogen_bonds_accepted": 1, "angle_from_the_leaving_atom": 69}]}, {"point": "saddle 3", "what": "Between the two ends of its descents, H11 moves from O1 to Si5.", "unstable_mode_per_cm": "1045i", "that_mode_mostly_changes": ["O1–H11", "Si5–H11"], "free_energy_at_25_C_kJ_per_mol": {"ωB97M-V": -16.7, "PBE0-D3(BJ)": -12.8, "r²SCAN-D4": -22.2, "LC-ωPBE-D3(BJ)": 2.6, "CCSD(T)": -9.7, "ωB97M-V in C-PCM": -22.8}, "energy_without_thermal_terms_by_ωB97M-V_kJ_per_mol": -75.9, "centre": "Si2", "centre's_charge": 1.91, "centre's_neighbours": [{"atoms": "Si2–Si5", "group": "SiH₂(O), which leaves", "length_ang": 4.081, "bond_order": 0, "charge": 0.41}, {"atoms": "Si2–O1", "group": "OH", "length_ang": 1.619, "bond_order": 0.81, "charge": -0.98, "hydrogen_bonds_accepted": 1, "angle_from_the_leaving_atom": 42}, {"atoms": "Si2–O3", "group": "OH", "length_ang": 1.645, "bond_order": 0.74, "charge": -0.96, "hydrogen_bonds_accepted": 0, "angle_from_the_leaving_atom": 96}, {"atoms": "Si2–O4", "group": "OH", "length_ang": 1.651, "bond_order": 0.72, "charge": -0.93, "hydrogen_bonds_accepted": 0, "angle_from_the_leaving_atom": 151}, {"atoms": "Si2–O7", "group": "OH", "length_ang": 1.641, "bond_order": 0.74, "charge": -0.95, "hydrogen_bonds_accepted": 0, "angle_from_the_leaving_atom": 85}], "other_changing_bonds": [{"atoms": "O1–H11", "length_ang": 1.184, "bond_order": 0.43}, {"atoms": "Si5–H11", "length_ang": 1.883, "bond_order": 0.49}]}, {"point": "the products' complex", "molecules": "SiH₄O₄ + SiH₃O⁻ + 3 H₂O", "free_energy_at_25_C_kJ_per_mol": {"ωB97M-V": -157.3, "PBE0-D3(BJ)": -143.4, "r²SCAN-D4": -162.8, "LC-ωPBE-D3(BJ)": -138.7, "CCSD(T)": -154.7, "ωB97M-V in C-PCM": -169.1}, "energy_without_thermal_terms_by_ωB97M-V_kJ_per_mol": -233.6, "centre": "Si2", "centre's_charge": 1.93, "centre's_neighbours": [{"atoms": "Si2–Si5", "group": "SiH₃(O), which leaves", "length_ang": 5.001, "bond_order": 0, "charge": 1.02}, {"atoms": "Si2–O1", "group": "OH", "length_ang": 1.637, "bond_order": 0.75, "charge": -0.96, "hydrogen_bonds_accepted": 0}, {"atoms": "Si2–O3", "group": "OH", "length_ang": 1.631, "bond_order": 0.77, "charge": -0.97, "hydrogen_bonds_accepted": 0}, {"atoms": "Si2–O4", "group": "OH", "length_ang": 1.64, "bond_order": 0.74, "charge": -0.92, "hydrogen_bonds_accepted": 0}, {"atoms": "Si2–O7", "group": "OH", "length_ang": 1.643, "bond_order": 0.74, "charge": -0.95, "hydrogen_bonds_accepted": 0}]}], "barrier": {"at_25_C_kJ_per_mol": {"ωB97M-V": 45.2, "PBE0-D3(BJ)": 53.1, "r²SCAN-D4": 55.3, "LC-ωPBE-D3(BJ)": 54.5, "CCSD(T)": 49.7, "ωB97M-V in C-PCM": 42.5}, "range_over_the_methods_kJ_per_mol": 12.8, "that_range_as_percent_of_ωB97M-V's_barrier": 28, "by_ωB97M-V_it_runs": "from the reactants' complex to saddle 1", "its_parts_by_ωB97M-V_kJ_per_mol": {"energy_in_a_vacuum": 35.8, "the_continuum": 9.5, "zero_point_energy": -3.4, "thermal_enthalpy": -2.1, "minus_T_times_entropy": 5.4}, "the_same_rise_by_the_structures'_B3LYP-D4_kJ_per_mol": 58.1}, "rates": [{"celsius": 25, "barrier_by_ωB97M-V_kJ_per_mol": 45.2, "log10_of_the_rate_per_second_with_1_mol_per_L_of_etchant": {"ωB97M-V": 4.9, "PBE0-D3(BJ)": 3.5, "r²SCAN-D4": 3.1, "LC-ωPBE-D3(BJ)": 3.2, "CCSD(T)": 4.1, "ωB97M-V in C-PCM": 5.3}, "log10_of_the_dilute_rate_constant_from_the_separate_reactants_by_ωB97M-V_L_per_mol_s": 7.8}, {"celsius": 80, "barrier_by_ωB97M-V_kJ_per_mol": 46.1, "log10_of_the_rate_per_second_with_1_mol_per_L_of_etchant": {"ωB97M-V": 6.0, "PBE0-D3(BJ)": 4.9, "r²SCAN-D4": 4.6, "LC-ωPBE-D3(BJ)": 4.5, "CCSD(T)": 5.4, "ωB97M-V in C-PCM": 6.4}}], "net_reaction": {"about": "That bond's reaction with the neutral reagent, between separate molecules in the continuum with no explicit water, each at 1 mol/L but for water, which is pure. Against eight measured equilibria, ωB97M-V's net reactions are 28 kJ/mol (109%) too favourable for the four in which HF replaces a borate's OH, and 6 (47%) off on average for the rest.", "smiles": "O + O[SiH2][Si](O)(O)O >> O[SiH3] + O[Si](O)(O)O", "free_energy_at_25_C_kJ_per_mol": {"ωB97M-V": -138.9, "PBE0-D3(BJ)": -119.5, "r²SCAN-D4": -134.3, "LC-ωPBE-D3(BJ)": -124.7, "CCSD(T)": -135.7, "ωB97M-V in C-PCM": -142.7}, "energy_without_thermal_terms_by_ωB97M-V_kJ_per_mol": -123.9}, "other_saddles_or_held_points": {"about": "These are the structures' own B3LYP-D4 energies, with no thermal terms, above the reactants' complex. None is on the paths above.", "list": [{"between": ["the products' complex", "intermediate 1"], "is_a_saddle": true, "energy_kJ_per_mol": 80.9, "changing_bonds_ang": ["Si–Si 3.04"]}]}, "starts_in_the_search": 8708, "series": ["Si(OH)₃ bound to a substituted Si, in which what changes is the group that leaves", "Si(OH)₃–SiH₂OH with each etchant"], "structures_ang": {"the separate cluster": ["O -0.403 1.040 -2.103", "Si -0.522 1.294 -0.459", "Si 0.334 -0.631 0.563", "O 1.920 -0.912 0.215", "O 0.405 -0.505 2.205", "O -0.640 -1.862 0.066", "H -0.718 1.735 -2.702", "H -1.938 1.532 -0.065", "H 0.263 2.492 -0.055", "H 2.176 -1.027 -0.712", "H -0.420 -0.385 2.699", "H -0.454 -2.773 0.347"], "the reactants' complex": ["O -1.541 2.032 0.669", "Si 0.045 1.685 0.306", "O 0.705 3.219 0.441", "O 0.713 0.598 1.266", "Si 0.196 1.008 -1.948", "O -0.393 -0.531 -2.217", "O -0.756 -1.530 1.621", "O 0.610 -2.480 -0.603", "O -3.033 -0.291 0.769", "O 2.678 -0.890 0.332", "H -2.143 1.249 0.687", "H 1.670 3.274 0.366", "H -0.167 -0.703 1.564", "H -0.597 1.876 -2.865", "H 1.612 1.094 -2.430", "H -0.040 -1.260 -1.639", "H -0.675 -1.865 2.527", "H 0.056 -2.334 0.198", "H 1.453 -2.026 -0.361", "H -2.285 -0.850 1.099", "H -3.221 -0.625 -0.122", "H 1.968 -0.267 0.687", "H 3.146 -0.381 -0.347"], "saddle 1": ["O -1.405 -0.662 2.243", "Si -0.907 -0.983 0.682", "O -1.783 -2.404 0.405", "O -1.609 0.007 -0.466", "Si 1.247 -1.768 0.238", "O 1.902 -1.051 -1.125", "O 0.451 0.918 1.066", "O -1.201 2.701 0.229", "O -0.311 -0.596 -2.921", "O 2.130 1.594 -0.759", "H -1.033 0.165 2.586", "H -2.747 -2.337 0.491", "H -1.518 0.977 -0.335", "H 1.279 -3.223 -0.089", "H 2.145 -1.574 1.413", "H 2.059 -0.069 -1.071", "H 0.926 0.900 1.909", "H -1.864 2.933 0.896", "H -0.516 2.130 0.711", "H 0.538 -0.813 -2.486", "H -0.877 -0.335 -2.164", "H 1.452 1.407 -0.014", "H 1.641 2.083 -1.438"], "intermediate 1": ["O 2.931 -0.759 -0.136", "Si 1.400 -0.825 0.592", "O 1.257 -0.448 2.243", "O 1.679 -2.547 0.994", "Si -0.486 -1.572 -0.600", "O -1.523 -0.450 -1.321", "O 1.144 0.914 0.112", "O -3.196 0.845 0.413", "O -0.933 2.256 1.375", "O 0.032 1.597 -2.205", "H 3.419 -1.587 -0.016", "H -0.205 1.780 0.909", "H 1.112 -2.869 1.709", "H -1.391 -2.356 0.290", "H -0.052 -2.532 -1.665", "H -1.056 0.304 -1.765", "H 1.920 1.470 0.284", "H -2.660 0.357 -0.260", "H -3.809 1.391 -0.100", "H 0.998 0.471 2.400", "H -1.751 1.807 1.071", "H 0.558 1.394 -1.379", "H 0.612 1.361 -2.944"], "saddle 2": ["O 0.645 -1.830 2.264", "Si 0.547 -0.604 1.139", "O 2.018 0.155 1.532", "O -0.445 0.696 1.526", "Si -1.871 -1.874 0.104", "O -1.378 -1.595 -1.549", "O 2.749 2.156 -0.195", "O -0.003 2.650 -0.464", "O 0.998 -0.849 -0.435", "O -1.275 1.097 -2.447", "H -0.136 -2.403 2.263", "H 2.111 0.431 2.454", "H -1.387 0.468 1.480", "H -3.316 -1.406 0.117", "H -2.117 -3.371 0.127", "H -1.792 -2.116 -2.253", "H 3.153 1.734 -0.968", "H -0.240 2.070 0.291", "H 0.977 2.571 -0.498", "H 2.552 1.411 0.427", "H 0.305 -1.180 -1.043", "H -1.299 0.177 -2.109", "H -0.796 1.615 -1.762"], "intermediate 2": ["O -0.201 -0.572 -2.048", "Si 1.319 -0.679 -1.473", "O 2.121 0.748 -1.487", "O 2.066 -1.702 -2.515", "Si -2.566 0.362 0.668", "O -1.660 1.153 -0.648", "O -0.833 -2.441 0.989", "O 1.442 0.584 2.170", "O 0.706 2.376 0.167", "O 1.345 -1.240 0.070", "H -0.801 0.080 -1.586", "H 1.708 1.448 -0.914", "H 2.965 -1.994 -2.308", "H -2.788 1.566 1.588", "H -3.968 0.400 0.054", "H -2.134 1.841 -1.139", "H -0.735 -2.688 1.923", "H 0.682 0.359 2.728", "H 0.933 1.875 0.984", "H 1.447 -0.109 1.469", "H -0.178 2.021 -0.091", "H -1.428 -1.620 1.001", "H 0.558 -1.769 0.396"], "saddle 3": ["O -1.178 0.891 0.593", "Si -0.438 0.072 1.778", "O -0.576 -1.555 1.575", "O -1.093 0.436 3.248", "Si 0.163 0.956 -2.161", "O 1.227 -0.435 -2.096", "O 1.135 0.498 1.970", "O 2.847 -0.469 0.103", "O 0.043 -2.572 -0.868", "O -3.719 1.764 0.870", "H -0.686 0.970 -0.481", "H -0.370 -1.929 0.680", "H -2.059 0.427 3.317", "H 1.096 2.057 -2.627", "H -0.590 0.723 -3.456", "H 1.718 -0.655 -2.904", "H 1.784 0.157 1.302", "H 2.321 -0.451 -0.735", "H 3.588 0.136 -0.050", "H 0.711 -3.266 -0.759", "H 0.505 -1.847 -1.358", "H -2.780 1.458 0.768", "H -3.649 2.632 1.291"], "the products' complex": ["O 1.255 -2.270 0.500", "Si -0.227 -2.018 1.147", "O -1.341 -1.682 0.004", "O -0.573 -3.442 1.884", "Si -1.470 1.114 -2.548", "O -0.752 0.502 -1.239", "O -0.208 -0.842 2.294", "O -0.310 1.591 1.072", "O 2.420 1.755 0.864", "O 1.830 -0.185 -1.108", "H 1.562 -1.551 -0.120", "H -1.177 -0.831 -0.533", "H 0.882 0.099 -1.250", "H -2.104 2.444 -2.285", "H -0.513 1.323 -3.678", "H -0.289 0.088 1.960", "H 1.448 1.793 1.035", "H -0.947 2.283 1.302", "H -1.359 -3.485 2.447", "H -0.547 1.268 0.140", "H 2.796 1.340 1.655", "H 2.176 0.479 -0.472", "H -2.554 0.227 -3.072"]}, "run_times": ["search by a learned potential (OrbMol-v2) plus a model of solvation, 3 runs (11 to 23 atoms): 32 to 1,232 s each on 16 vCPUs (AMD EPYC, Intel Xeon).", "convergence of saddles, with the descents to their ends, by B3LYP-D4 in C-PCM water, in PySCF, 4 runs (23 atoms): 393 to 763 s each on 8 vCPUs (AMD EPYC).", "relaxation of the lowest candidates by B3LYP-D4 in C-PCM water, in PySCF, 4 runs (23 atoms): 302 to 451 s each on 8 vCPUs (AMD EPYC).", "vibrations by B3LYP-D4 in C-PCM water, in PySCF, 7 runs (23 atoms): 453 to 793 s each on 16 vCPUs (AMD EPYC, Intel Xeon).", "def2-TZVPD single points in PySCF, in four functionals in SMD water, and in ωB97M-V also in C-PCM and a vacuum, 13 runs (3 to 23 atoms): 18 to 765 s each on 4 vCPUs (AMD EPYC, Intel Xeon).", "relaxation of the lowest candidates by B3LYP-D4 in C-PCM water, in PySCF, 5 runs (3 to 12 atoms): 17 to 139 s each on 4 vCPUs (AMD EPYC).", "vibrations by B3LYP-D4 in C-PCM water, in PySCF, 5 runs (3 to 12 atoms): 7 to 258 s each on 4 vCPUs (AMD EPYC).", "search by a learned potential (OrbMol-v2) plus a model of solvation, 3 runs (3 to 9 atoms): 10 to 208 s each on 4 vCPUs (AMD EPYC)."]}